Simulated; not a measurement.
{"material": "amorphous SiO₂/largely crystalline HfO₂ with an oxide layer of 50% Nb and 50% Sn", "family": "dipole layers between amorphous silica and largely crystalline hafnia", "design": {"dopant": "Sn", "codopant": "Nb", "share": 50}, "added_cations_1e14_per_cm2": {"Nb": 3.63, "Sn": 3.63}, "method": "Learned potentials made this structure. NEP89 quenched the two films, and PET-MAD relaxed them, and then, with every mass set to 25 u, melted the middle of the stack at 5000 K, held it at 3200 K for 4.5 ps, cooled it to 1400 K in 9 ps and then to 100 K, and relaxed it. r²SCAN at 500 eV (PAW, Γ point, dipole correction) then relaxed it for up to 12 steps, towards 0.12 eV/Å. Atoms tagged 0 stayed where the potentials put them, and those tagged 2 moved as one body. The undoped stacks' and crystalline oxides' values were calculated beforehand in the DFT code, with the same PAW files. A threshold shift is the vacuum step of a blank, which is the same stack with a layer of HfO₂, less this stack's.", "check_against_measurements": "This method missed its check: for six elements, differences between mean shifts were 0.32 V off, where 0.25 was allowed and predicting no change gives 0.44. That supports a large change's direction, and not its size. The other quantities are unchecked. No measured shift was compared for Nb. No measured shift was compared for Sn.", "limits": "There is no silicon channel, gate metal or fixed charge, and the layer was put at the interface by hand. The potentials have no explicit long-range electrostatics. PET-MAD's energies favour large dipoles more than r²SCAN's do, so it probably exaggerates differences between layers. The slab's free faces can set its gap. The melt's height is fixed by an assumed volume for each oxide, which the added thickness mostly repeats.", "note": "This is one small glass. Its step scatters from glass to glass by 0.6 to 1.2 V, depending on the layer, so only the mean of many is a prediction. A state's shares are as the DFT code divides it among the atoms, and another division would give other shares.", "zero_of_the_shifts": "The blank only adds HfO₂ to HfO₂, which should shift nothing, yet its vacuum step lies 0.26 ± 0.05 V from that of the stack with no layer, for an unknown cause. So the zero of these shifts is unsure by about that much, and those from the blank were mostly more negative than the measured ones. This layer's mean shift is negative from the blank and positive from the stack with no layer, so the calculation doesn't show which way it moves a threshold.", "threshold_shift_of_all_cells_V": {"mean": -0.095, "standard_error": 0.073, "cells": 119, "mean_from_the_stack_with_no_layer": 0.182}, "r2SCAN": {"vacuum_step_hafnia_less_silica_eV": -0.654, "slab_gap_eV": 2.426, "highest_filled_state_shares": {"Si": 0.0, "O": 0.95, "Hf": 0.05, "Nb": 0.0, "Sn": 0.0}, "lowest_empty_state_shares": {"Si": 0.01, "O": 0.34, "Hf": 0.02, "Nb": 0.61, "Sn": 0.02}, "threshold_shift_V": -1.263, "largest_force_left_eV_per_angstrom": 0.09, "dopants": {"Nb": {"effective_coordination_number": 4.42, "oxygen_bond_angstrom": 1.928, "share_of_its_oxygens_on_Si": 0.12, "share_of_its_oxygens_on_Hf": 0.75}, "Sn": {"effective_coordination_number": 5.29, "oxygen_bond_angstrom": 2.036, "share_of_its_oxygens_on_Si": 0.28, "share_of_its_oxygens_on_Hf": 0.67}}, "Si_O_Si_bridges": 42, "oxygens_on_one_Si": 12, "O_O_bonds": 0}, "structure_from_the_learned_potentials": {"cell_angstrom": [10.5, 10.5, 29.0], "elements": "Si Si O O Si O Si O O O O O Si O O O Si O O O O Si O O Si O O O O O Si O O O O O O Si O O Si O O O Si O O O O O O Si O Si O O O Si O Si Si O Si Si Si Si Si O Si O Si O O O O Hf O Hf O O Hf O O Hf Hf Hf O Hf Hf O Hf O O O O O O O O Hf Hf O O O Hf Hf O Hf O O O O O Hf O O Hf Hf O O O Hf O O O O O Hf O O O Hf Hf O O O O Hf Hf Hf O O O O O Nb Sn O O Sn O O Nb O O Nb O O Sn O Sn O O O O O O O O Nb", "tags": "11101100101010010100111100111001100011101110011100100000011110100000011022212222111112112111122221212221221222112112221111211121112221221121212111111111111111111111111111", "positions_angstrom": [[8.645, 7.521, 13.829], [8.296, 4.689, 12.703], [9.467, 7.665, 9.767], [8.092, 8.083, 7.502], [0.112, 2.443, 8.744], [8.636, 7.987, 12.272], [3.524, 4.917, 7.527], [3.116, 3.634, 6.582], [2.242, 9.194, 10.178], [4.098, 6.416, 5.035], [4.758, 5.025, 14.084], [0.769, 2.7, 5.606], [1.637, 9.273, 11.688], [2.774, 8.664, 6.005], [2.64, 6.227, 7.168], [7.599, 1.69, 9.508], [5.498, 5.743, 5.667], [0.103, 3.377, 10.086], [1.29, 6.825, 5.079], [4.812, 10.078, 5.599], [4.653, 8.375, 9.827], [3.893, 6.104, 13.221], [8.09, 1.468, 17.615], [4.243, 0.372, 10.479], [6.309, 0.128, 5.793], [5.06, 5.32, 7.174], [5.836, 8.798, 12.222], [4.496, 6.492, 11.784], [3.568, 4.405, 9.068], [6.863, 2.955, 7.236], [2.055, 2.389, 6.562], [5.146, 2.226, 8.877], [1.726, 7.916, 12.546], [10.346, 6.828, 7.42], [1.585, 2.335, 8.12], [8.13, 5.674, 8.514], [1.316, 2.674, 12.31], [8.804, 0.902, 10.223], [4.318, 3.134, 11.3], [6.619, 6.899, 5.611], [10.354, 2.919, 11.627], [10.068, 0.976, 9.197], [6.663, 6.961, 10.377], [3.594, 10.123, 8.034], [2.75, 7.057, 5.774], [8.238, 5.082, 11.137], [6.098, 4.438, 9.831], [8.252, 9.921, 10.54], [6.418, 1.572, 5.034], [9.166, 7.465, 5.179], [9.28, 1.7, 11.576], [3.431, 10.082, 6.428], [10.021, 4.987, 5.669], [7.791, 7.989, 5.894], [2.642, 0.963, 6.064], [6.151, 4.342, 5.06], [6.517, 0.387, 7.378], [5.414, 7.71, 11.091], [0.057, 9.528, 11.419], [3.681, 9.66, 9.594], [4.767, 3.526, 9.774], [9.66, 3.036, 7.589], [7.258, 5.524, 9.923], [9.029, 7.041, 8.341], [10.364, 6.546, 5.809], [6.956, 3.012, 5.603], [6.589, 1.735, 8.264], [8.534, 3.008, 5.207], [9.867, 3.431, 6.014], [9.827, 4.017, 12.74], [9.251, 8.705, 10.985], [7.341, 9.453, 5.341], [6.02, 7.359, 23.96], [8.412, 9.108, 21.953], [3.212, 0.358, 23.907], [6.463, 9.929, 13.744], [5.691, 2.109, 22.149], [9.829, 0.355, 22.438], [6.019, 0.359, 23.96], [3.163, 9.11, 21.95], [8.794, 5.532, 19.814], [8.267, 5.925, 13.74], [4.633, 3.859, 20.361], [3.79, 2.118, 19.753], [9.252, 2.278, 19.308], [7.164, 9.108, 23.537], [10.214, 2.999, 17.602], [1.645, 2.36, 16.98], [4.578, 7.359, 22.433], [3.786, 7.386, 14.17], [3.149, 9.014, 19.857], [9.658, 0.439, 20.091], [5.469, 1.247, 13.053], [5.691, 5.608, 22.148], [3.162, 2.11, 21.951], [0.77, 0.355, 23.963], [3.162, 5.612, 21.951], [2.57, 3.754, 15.84], [8.46, 3.86, 23.912], [4.234, 5.06, 16.372], [1.916, 5.606, 23.538], [6.019, 3.86, 23.962], [0.44, 9.107, 22.15], [4.46, 7.46, 20.256], [7.165, 5.608, 23.538], [1.915, 2.106, 23.538], [1.516, 10.134, 19.121], [7.164, 2.108, 23.538], [0.77, 3.857, 23.966], [3.211, 3.858, 23.906], [8.334, 3.463, 15.93], [3.321, 5.546, 18.39], [8.412, 2.11, 21.954], [1.513, 7.283, 14.426], [8.294, 6.244, 16.621], [3.212, 7.359, 23.909], [9.828, 7.356, 22.438], [4.579, 3.86, 22.434], [1.566, 7.676, 19.871], [9.868, 3.888, 20.337], [5.866, 8.869, 17.389], [4.954, 5.644, 19.57], [0.44, 5.607, 22.151], [5.531, 4.642, 17.876], [10.361, 5.589, 18.211], [9.565, 7.293, 20.308], [0.439, 2.107, 22.153], [4.24, 8.332, 15.991], [3.306, 2.656, 13.694], [5.233, 1.927, 18.431], [0.772, 7.356, 23.963], [1.916, 9.105, 23.537], [9.828, 3.856, 22.439], [6.945, 6.486, 19.155], [8.461, 7.359, 23.913], [8.461, 0.357, 23.911], [5.077, 9.792, 14.99], [6.52, 2.936, 17.468], [4.579, 0.36, 22.435], [10.238, 9.02, 19.469], [5.69, 9.109, 22.147], [2.194, 8.934, 15.35], [8.412, 5.611, 21.953], [2.202, 2.708, 18.817], [0.394, 8.247, 17.575], [9.542, 4.88, 16.541], [5.417, 3.128, 13.778], [8.481, 8.738, 18.305], [0.306, 5.156, 15.248], [1.691, 6.712, 18.098], [3.209, 8.533, 17.811], [0.063, 0.564, 16.688], [1.616, 3.601, 14.045], [7.19, 3.602, 13.087], [8.039, 0.765, 14.79], [9.125, 1.605, 15.976], [7.544, 8.413, 14.605], [2.783, 0.829, 16.778], [1.623, 9.767, 17.055], [5.435, 3.256, 15.772], [3.616, 1.363, 12.041], [4.161, 0.233, 20.301], [0.413, 2.487, 15.012], [2.27, 0.024, 12.516], [2.51, 6.453, 16.203], [7.841, 3.788, 18.883], [2.332, 5.42, 13.396], [10.097, 7.706, 14.478], [5.364, 6.686, 16.336], [7.188, 7.682, 17.596]]}, "structure_after_r2SCAN": {"cell_angstrom": [10.5, 10.5, 29.0], "elements": "Si Si O O Si O Si O O O O O Si O O O Si O O O O Si O O Si O O O O O Si O O O O O O Si O O Si O O O Si O O O O O O Si O Si O O O Si O Si Si O Si Si Si Si Si O Si O Si O O O O Hf O Hf O O Hf O O Hf Hf Hf O Hf Hf O Hf O O O O O O O O Hf Hf O O O Hf Hf O Hf O O O O O Hf O O Hf Hf O O O Hf O O O O O Hf O O O Hf Hf O O O O Hf Hf Hf O O O O O Nb Sn O O Sn O O Nb O O Nb O O Sn O Sn O O O O O O O O Nb", "tags": "11101100101010010100111100111001100011101110011100100000011110100000011022212222111112112111122221212221221222112112221111211121112221221121212111111111111111111111111111", "positions_angstrom": [[8.663, 7.356, 13.846], [8.377, 4.541, 12.547], [9.395, 7.608, 9.825], [8.092, 8.083, 7.502], [0.101, 2.386, 8.708], [8.43, 8.184, 12.421], [3.524, 4.917, 7.527], [3.116, 3.634, 6.582], [2.176, 9.098, 10.073], [4.098, 6.416, 5.035], [4.831, 4.809, 13.747], [0.769, 2.7, 5.606], [1.592, 9.067, 11.596], [2.774, 8.664, 6.005], [2.64, 6.227, 7.168], [7.602, 1.684, 9.502], [5.498, 5.743, 5.667], [0.099, 3.298, 10.046], [1.29, 6.825, 5.079], [4.812, 10.078, 5.599], [4.606, 8.26, 9.683], [3.908, 5.853, 12.914], [8.14, 1.082, 17.317], [4.216, 0.25, 10.422], [6.309, 0.128, 5.793], [5.06, 5.32, 7.174], [5.727, 8.589, 12.11], [4.452, 6.268, 11.465], [3.591, 4.371, 9.069], [6.863, 2.955, 7.236], [2.055, 2.389, 6.562], [5.133, 2.179, 8.86], [1.673, 7.632, 12.3], [10.346, 6.828, 7.42], [1.585, 2.335, 8.12], [8.13, 5.674, 8.514], [1.381, 2.439, 12.172], [8.793, 0.836, 10.162], [4.43, 2.988, 11.307], [6.619, 6.899, 5.611], [10.413, 2.76, 11.554], [10.042, 0.906, 9.112], [6.688, 6.899, 10.312], [3.594, 10.123, 8.034], [2.75, 7.057, 5.774], [8.335, 5.022, 11.018], [6.128, 4.365, 9.819], [8.204, 9.875, 10.488], [6.418, 1.572, 5.034], [9.166, 7.465, 5.179], [9.324, 1.562, 11.523], [3.431, 10.082, 6.428], [10.021, 4.987, 5.669], [7.791, 7.989, 5.894], [2.642, 0.963, 6.064], [6.151, 4.342, 5.06], [6.517, 0.387, 7.378], [5.352, 7.556, 10.933], [0.012, 9.406, 11.432], [3.635, 9.55, 9.535], [4.784, 3.476, 9.77], [9.66, 3.036, 7.589], [7.279, 5.461, 9.883], [9.029, 7.041, 8.341], [10.364, 6.546, 5.809], [6.956, 3.012, 5.603], [6.589, 1.735, 8.264], [8.534, 3.008, 5.207], [9.867, 3.431, 6.014], [9.904, 3.879, 12.628], [9.154, 8.666, 11.028], [7.341, 9.453, 5.341], [6.207, 7.02, 23.528], [8.6, 8.769, 21.521], [3.4, 0.019, 23.476], [6.572, 9.721, 13.519], [5.878, 1.77, 21.717], [10.017, 0.016, 22.006], [6.207, 0.02, 23.528], [3.35, 8.771, 21.519], [8.893, 5.219, 19.38], [8.306, 5.796, 13.548], [4.849, 3.522, 19.935], [3.964, 1.8, 19.354], [9.228, 1.924, 19.087], [7.351, 8.769, 23.106], [10.254, 2.584, 17.354], [1.718, 2.034, 16.754], [4.765, 7.02, 22.002], [3.828, 7.149, 13.835], [3.329, 8.693, 19.465], [9.792, 0.074, 19.724], [5.554, 0.974, 12.867], [5.878, 5.269, 21.716], [3.349, 1.771, 21.519], [0.958, 0.016, 23.532], [3.349, 5.273, 21.519], [2.627, 3.488, 15.649], [8.648, 3.521, 23.48], [4.374, 4.777, 16.033], [2.103, 5.267, 23.106], [6.207, 3.521, 23.53], [0.628, 8.768, 21.718], [4.642, 7.144, 19.842], [7.352, 5.269, 23.107], [2.103, 1.768, 23.106], [1.651, 9.808, 18.766], [7.352, 1.769, 23.107], [0.957, 3.518, 23.534], [3.398, 3.52, 23.474], [8.438, 3.072, 15.625], [3.512, 5.243, 18.031], [8.599, 1.771, 21.522], [1.556, 6.982, 14.188], [8.478, 5.733, 16.349], [3.399, 7.02, 23.478], [10.015, 7.017, 22.007], [4.766, 3.521, 22.002], [1.734, 7.342, 19.517], [9.973, 3.561, 19.932], [5.95, 8.579, 17.127], [5.186, 5.337, 19.183], [0.627, 5.268, 21.72], [5.683, 4.341, 17.479], [10.592, 5.174, 17.843], [9.72, 6.941, 19.88], [0.627, 1.768, 21.721], [4.34, 8.044, 15.653], [3.369, 2.391, 13.58], [5.324, 1.605, 17.961], [0.959, 7.018, 23.531], [2.104, 8.766, 23.105], [10.015, 3.517, 22.007], [7.123, 6.187, 18.677], [8.648, 7.02, 23.481], [8.649, 0.018, 23.479], [5.221, 9.563, 14.782], [6.635, 2.639, 17.064], [4.767, 0.021, 22.003], [10.362, 8.672, 19.081], [5.878, 8.77, 21.716], [2.292, 8.651, 15.017], [8.599, 5.272, 21.521], [2.346, 2.454, 18.523], [0.561, 7.881, 17.221], [9.73, 4.452, 16.22], [5.48, 2.933, 13.385], [8.638, 8.428, 17.85], [0.464, 4.95, 14.896], [1.846, 6.352, 17.782], [3.341, 8.223, 17.44], [0.177, 0.217, 16.358], [1.668, 3.404, 13.906], [7.288, 3.422, 12.842], [8.154, 0.378, 14.483], [9.198, 1.217, 15.736], [7.578, 8.048, 14.848], [2.877, 0.542, 16.461], [1.744, 9.453, 16.722], [5.543, 3.014, 15.379], [3.598, 1.11, 12.027], [4.351, -0.097, 19.877], [0.44, 2.292, 14.827], [2.288, -0.265, 12.482], [2.653, 6.158, 15.875], [7.869, 3.434, 18.59], [2.384, 5.154, 13.107], [10.162, 7.53, 14.332], [5.49, 6.414, 15.958], [7.325, 7.467, 17.041]]}, "run_times": ["melt and quench of 2 cells with the learned potential PET-MAD, 64 runs (170 atoms): 2,131 to 8,545 s each on 4 vCPUs (AMD EPYC, Intel Xeon).", "r²SCAN relaxation, 128 runs (170 atoms): 104 to 881 s each on 16 vCPUs (AMD EPYC, Intel Xeon).", "HSE06 single point, 3 runs (170 atoms): 659 to 1,040 s each on 16 vCPUs (AMD EPYC, Intel Xeon)."]}